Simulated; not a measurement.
{"formula": "CrBe2", "space_group": "P6_3/mmc", "property": "dielectric response", "method": {"name": "r²SCAN finite displacements for the vibrations and the Born charges, by forces and Berry phases, and HSE06 perturbation theory for the electronic permittivity, at 0 K, in its magnetic order", "program": "dft", "known_error": "In our tests of this method on magnetic insulators in which HSE06 gave a value, most of them with a U, the electronic permittivity was typically 5% from the measured one (12 crystals, whose mean errors reached 10%), and the static one typically 7% (15, many measured at room temperature, whose mean errors reached 21%)."}, "notes": ["Perturbation theory here doesn't take r²SCAN with spin, so the electronic permittivity is HSE06's, on the same structure.", "The indices and the reflectance, at normal incidence, hold well below the gap and above the vibrations, and the polarisability is by Clausius and Mossotti's relation. A single permittivity is a mean over directions, and the single index and the reflectance follow from the mean electronic permittivity. The principal indices are listed lowest first, and the birefringence is their spread.", "Tensors have x along a and y in the plane of a and b, and a Born tensor is that of the atom at its site's listed position, with a row for each direction of the field. An element's sites are numbered in the structure's order.", "The listed frequencies are harmonic, at Γ and transverse, with each degenerate set given once. Stability away from Γ wasn't calculated.", "The remaining notes are on the crystal's structure and ground state.", "A real form can lie above another if it is made at high pressure or temperature. DFT can also misrank two forms, as r²SCAN puts rutile above anatase, and hcp Co above bcc.", "r²SCAN puts the magnetic metals Cr, Fe and Co too low in energy beside many of their compounds, so one that has been made can seem unstable, most of all where that element is among its competing phases.", "In an intermetallic compound, boride, carbide or silicide of a transition metal, the gap in r²SCAN can be too wide as well as too narrow.", "r²SCAN can choose the wrong magnetic order, or give one to a crystal that really has none."], "caution": "Some of these results are doubtful; see the notes after them.", "structure": {"cell": {"a": 4.307, "c": 7.08}, "sites": [["Cr", "4f", "1/3", "2/3", 0.0646], ["Be", "2a", 0, 0, 0], ["Be", "6h", 0.8318, 0.6636, 0.25]], "relaxed_in": "r²SCAN", "starting_structure": "a calculated one from the Materials Project"}, "values": {"static_permittivity": 22.2, "electronic_permittivity": 20.6, "ionic_permittivity": 1.6, "refractive_index": 4.54, "principal_refractive_indices": [4.383, 4.619, 4.619], "birefringence": 0.236, "reflectance_below_the_gap": 0.408, "electronic_polarisability_Å3_per_formula_unit": 5.89, "static_permittivity_tensor": [[22.4, 0, 0], [0, 22.4, 0], [0, 0, 21.9]], "electronic_permittivity_tensor": [[21.3, 0, 0], [0, 21.3, 0], [0, 0, 19.2]], "born_charges_e": [{"site": "Cr", "mean": -1.18, "tensor": [[-0.95, 0, 0], [0, -0.95, 0], [0, 0, -1.64]]}, {"site": "Be1", "mean": 0.63, "tensor": [[0.12, 0, 0], [0, 0.12, 0], [0, 0, 1.65]]}, {"site": "Be2", "mean": 0.58, "tensor": [[-0.04, 0, 0], [0, 1.22, 0], [0, 0, 0.54]]}], "infrared_active_frequencies_cm-1": [389, 411, 541, 661, 696], "permittivity_that_each_adds": [0.85, 0.55, 0.01, 0.16, 0.04], "other_optical_frequencies_cm-1": [215, 240, 249, 253, 265, 289, 416, 445, 464, 471, 505, 520, 603, 608, 664, 774, 797], "highest_polar_longitudinal_frequency_cm-1": 698}, "ground_state": {"method": "r²SCAN", "program": "dft", "energy_above_hull_meV_per_atom": 12, "magnetic_order": "antiferromagnetic"}, "notes_on_the_results": {"notes": ["Of the 1.60 that the ions add to the mean permittivity, 0.85 comes from the vibration at 389 cm⁻¹ (kinetic energy 75% Be and 25% Cr), 0.55 from that at 411 cm⁻¹ (75% Be and 25% Cr) and 0.16 from that at 661 cm⁻¹ (100% Be). The polar vibrations' mean frequency, weighted by what each adds and taken over inverse squares, is 414 cm⁻¹.", "The lowest optical vibration's kinetic energy is 97% Cr, and the highest one's 100% Be.", "Where the gap without exact exchange is narrow or closed, as it is here, HSE06's electronic permittivity can be far off.", "Whether it has a gap depends on its magnetic state, since it is a metal in at least one other that was tried.", "The structure's symmetry forbids piezoelectricity.", "For comparison, the crystal was relaxed again and calculated wholly in PBEsol, with a U of 2.8 eV on Cr. Its volume there is 6.3% larger. Its gap on the k-mesh is then 0.63 eV. That gives a mean electronic permittivity of 23.24 and a static one of 24.8, with the lowest vibration at 191 cm⁻¹. That relaxation, and any run in PBEsol with phonons or Berry phases, count in this record's times, but not in its values.", "The remaining notes are on the crystal's structure and ground state.", "The crystal lies 12 meV per atom above another structure of this formula, one from our own calculations in space group Fd-3m."]}, "run_times": {"this_property": ["r²SCAN finite-difference Γ-point phonons with their ground state (12 atoms, 486 k-points, spin-polarised): 2.4 min on 16 vCPUs (AMD EPYC).", "r²SCAN single point with Berry-phase polarisation (12 atoms, 486 k-points, spin-polarised): 23 s on 4 vCPUs (AMD EPYC).", "r²SCAN single point with Berry-phase polarisation, 6 runs (12 atoms, 486 k-points, spin-polarised): 18 to 27 s each on 16 vCPUs (AMD EPYC), summing to 2.0 min.", "HSE06 single point (12 atoms, 75 k-points, spin-polarised): 28 s on 16 vCPUs (AMD EPYC).", "HSE06 DFPT permittivity and Born charges with their ground state (12 atoms, 75 k-points, further k-points of its own for the field's response, spin-polarised): 3.6 min on 16 vCPUs (AMD EPYC).", "PBEsol+U single point, 3 runs (12 atoms, spin-polarised): from 8 s (108 k-points) to 18 s (600 k-points) on 4 vCPUs (AMD EPYC), summing to 39 s.", "PBEsol+U relaxation (12 atoms, 196 k-points, spin-polarised, 7 steps): 21 s on 4 vCPUs (AMD EPYC).", "PBEsol+U single point with band energies, 3 runs (12 atoms, 405 k-points, spin-polarised): from 15 s (bands at 21 k-points) to 28 s (bands at 97 k-points) on 4 vCPUs (AMD EPYC), summing to 59 s.", "PBEsol+U DFPT Γ-point phonons, permittivity and Born charges with their ground state (12 atoms, 245 k-points, further k-points of its own for the field's response, spin-polarised): 63 s on 16 vCPUs (AMD EPYC).", "Together these used 2.7 vCPU-hours."]}}